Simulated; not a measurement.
{"formula": "Cs3LaAc2Te6", "space_group": "C2/m", "property": "spin–orbit splittings at the band edges", "method": {"name": "r²SCAN with spin–orbit coupling", "program": "dft", "known_error": "In our tests on 11 semiconductors with no atom heavier than tellurium, r²SCAN's split-off energies were typically 5% under the measured ones (in Carrier and Wei, arXiv:cond-mat/0403409), while its gaps are usually too narrow, and its spin splittings have had only one test against measurement (Sakano et al., arXiv:1205.3005)."}, "notes": ["The bands, and so the gap, were made self-consistent with spin–orbit coupling, with no atom moved.", "The crystal has an inversion, which with time reversal keeps every level twofold, so no band's spins are split.", "Coordinates of k are in the reciprocal axes of the conventional cell.", "The remaining notes are on the crystal's structure and ground state.", "The gap in r²SCAN+rVV10 is typically 20 to 30% too narrow, by our tests.", "With spin–orbit coupling a gap in r²SCAN+rVV10 is usually too narrow, so it needn't be nearer the real one than the gap without."], "values": {"r²SCAN_gap_without_the_coupling_eV": 2.11, "r²SCAN_gap_with_the_coupling_eV": 1.84, "valence_top_at": "Γ", "conduction_bottom_at": "zone-boundary point k = (0, 1, 0)", "valence_spin_splitting_meV": 0, "valence_spin_splitting_coefficient_α_eV_Å": 0, "conduction_spin_splitting_meV": 0, "conduction_spin_splitting_coefficient_α_eV_Å": 0}, "structure": {"cell": {"a": 8.352, "b": 14.466, "c": 9.3, "beta": 107.42}, "sites": [["Cs", "2a", 0, 0, 0], ["Cs", "4g", 0, 0.3314, 0], ["La", "2d", 0, 0.5, 0.5], ["Ac", "4h", 0, 0.1664, 0.5], ["Te", "4i", 0.2418, 0, 0.7034], ["Te", "8j", 0.2305, 0.3369, 0.7025]], "relaxed_in": "r²SCAN+rVV10", "starting_structure": "a calculated one from the Alexandria database"}, "ground_state": {"method": "r²SCAN+rVV10", "program": "dft", "energy_above_hull_meV_per_atom": 1, "magnetic_order": "none"}, "notes_on_the_results": {"notes": ["Without the coupling, the valence edge at Γ has three levels within 195 meV. With it, the second pair of levels there lies 149 meV lower than the first, and the third 790 meV lower. The closest fit to one threefold level has a split-off energy of 696 meV. That doesn't count as a value, since without the coupling another level lies 489 meV lower, and the coupling here may be strong enough to mingle the two.", "Without the coupling, the conduction edge isn't a threefold level that lies clear of the other bands, so it gets no split-off energy."]}, "run_times": {"this_property": ["r²SCAN single point, 2 runs (12 atoms): 39 s (3×3×3 k-mesh) and 89 s (84 k-points) on 4 vCPUs (Intel Xeon).", "r²SCAN single point with band energies, 3 runs (12 atoms, 3×3×3 k-mesh): from 14 s (bands at 59 k-points) to 27 s (bands at 34 k-points) on 16 vCPUs, summing to 57 s.", "r²SCAN+SOC single point with band energies (12 atoms, 3×3×3 k-mesh, with a search for the band edges over many further k-points): 8.7 min on 16 vCPUs (AMD EPYC).", "Together these used 2.7 vCPU-hours."]}}